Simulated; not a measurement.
{"formula": "CsK4Ag3F12", "space_group": "Im-3", "property": "relaxed structure and formation energy", "method": {"name": "r²SCAN", "program": "dft", "known_error": "On oxides and halides in our tests, it missed measured formation enthalpies by 0.07 eV per atom and volumes by 1% on average. Its competing phases and elements may have used any of our builds. Put on one zero, their energies agreed within 0.13 meV per atom in nine of ten, but about one magnetic run in fifty ended in another state."}, "notes": ["A learned potential took the relaxation's first steps, and DFT finished it. No distortion of lower symmetry was looked for, except any that an order of spins or orbitals brings, so the crystal may be unstable against one.", "The hull is built from a list of measured and predicted phases of these elements, in the same method. Most of those were relaxed by a learned potential and then loosely by DFT, which in a few left the potential's cell as it was.", "In our tests the cohesive energies of 22 transition metals missed by 0.4 eV per atom on average, and a compound carries its elements' errors in proportion.", "The states at the Fermi level are averaged over about 0.1 eV.", "The formation energy is relative to bcc Cs, bcc K, fcc Ag and F₂ molecules.", "Our list of phases has no other structure of this formula, so none was compared.", "Without a U, r²SCAN can turn an insulating oxide or halide with moments into a metal.", "r²SCAN can give a metal moments that are too large, or that the real one lacks, and can choose the wrong order."], "caution": "Some of these results are doubtful; see the notes after them.", "structure": {"cell": {"a": 9.129}, "sites": [["Cs", "2a", 0, 0, 0], ["K", "8c", 0.25, 0.25, 0.25], ["Ag", "6b", 0, 0.5, 0.5], ["F", "24g", 0, 0.151, 0.338]], "relaxed_in": "r²SCAN", "before_relaxation": {"source": "a calculated one from the Alexandria database", "space_group": "Im-3", "cell": {"a": 9.316}, "sites": [["Cs", "2a", 0, 0, 0], ["K", "8c", 0.25, 0.25, 0.25], ["Ag", "6b", 0, 0.5, 0.5], ["F", "24g", 0, 0.15, 0.3373]]}}, "values": {"formation_energy_eV_per_atom": -2.154, "energy_above_hull_meV_per_atom": 48, "cohesive_energy_eV_per_atom": 3.32, "band_gap_eV": 0.0, "states_at_fermi_level_per_eV_per_atom": 0.75, "unenhanced_sommerfeld_coefficient_mJ_per_K2_per_mol_of_atoms": 1.77, "density_g_per_cm3": 3.67, "volume_Å3_per_atom": 19.02, "magnetic_order": "ferromagnetic", "kind_of_order_is_decided_in_this_method": false, "net_moment_μB_per_formula_unit": 2.0, "dimensions_of_bonding": 3, "is_polar": false, "nearest_neighbours_Å": {"Ag–F": 2.02, "K–F": 2.58, "Cs–F": 3.38}, "neighbours": {"Cs": "12 F at 3.38 Å [distorted CsF₁₂ icosahedron]", "K": "6 F at 2.58 Å [KF₆ octahedron, angles 86 to 94°]", "Ag": "4 F at 2.02 Å [AgF₄ square, angles 86 to 94°]", "F": "1 Ag at 2.02 Å, 2 K at 2.58 Å and 1 Cs at 3.38 Å"}, "shortest_distances_of_other_pairs_Å": {"Cs–K": 3.95, "K–Ag": 3.95}, "lowest_mixture_of_other_formulas": [{"formula": "K2AgF4", "space_group": "P2_1/c", "share_of_atoms": 0.525, "formation_energy_eV_per_atom": -2.307, "structure_is_from": "the Materials Project"}, {"formula": "KAgF4", "space_group": "I4/mcm", "share_of_atoms": 0.225, "formation_energy_eV_per_atom": -1.927, "structure_is_from": "the Materials Project"}, {"formula": "CsAgF3", "space_group": "I4/mcm", "share_of_atoms": 0.125, "formation_energy_eV_per_atom": -2.085, "structure_is_from": "the Materials Project"}, {"formula": "Cs2KAgF6", "space_group": "Fm-3m", "share_of_atoms": 0.125, "formation_energy_eV_per_atom": -2.373, "structure_is_from": "the Materials Project"}], "energy_above_that_mixture_meV_per_atom": 48}, "notes_on_the_results": {"notes": ["The magnetic order is undecided, since the lowest states are too close to rank with confidence.", "Its Fermi level lies less than 0.1 eV above a gap of about 1.6 eV, with 2 electrons between them for every 20 atoms, and less than 0.1 eV below a gap of about 0.9 eV, with 1 hole between them for every 20 atoms."]}, "run_times": {"relaxation_and_ground_state": ["The learned potential PET-MAD, first guess at the structure, which DFT may not use (20 atoms): 11 s on 4 vCPUs (Intel Xeon).", "r²SCAN single point, 3 runs (20 atoms): from 7 s (4×4×4 k-mesh, light settings) to 15 s (3×3×3 k-mesh, spin-polarised) on 4 vCPUs, summing to 32 s.", "r²SCAN single point, 6 runs (spin-polarised): from 5 s (40 atoms, 32 k-points, light settings) to 41 s (40 atoms, 128 k-points) on 16 vCPUs, summing to 2.1 min.", "r²SCAN relaxation (20 atoms, 5×5×5 k-mesh, spin-polarised, 4 steps): 14 s on 16 vCPUs (Intel Xeon).", "r²SCAN single point with band energies, 2 runs (20 atoms, 256 k-points, spin-polarised): 9 s (bands at 15 k-points) and 11 s (bands at 43 k-points) on 16 vCPUs (AMD EPYC).", "Together these used 46 vCPU-minutes."]}}